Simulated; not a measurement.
{"title": "The residual resistivity of Al (fcc) with Sb on sites of Al, 2.9 for each 100 of all its sites", "composition, at.%": {"Al": 97.1, "Sb": 2.9}, "the perfect crystal": "Al (fcc), Fm-3m (225)", "series": ["The residual resistivity of Al (fcc) with Sb on sites of Al", "The residual resistivity of Al (fcc) with defects, about 3 for each 100 of all the crystal's sites", "The residual resistivity of metals with Sb on sites of the host, about 3 for each 100 of all the crystal's sites"], "method": "The Kubo–Greenwood formula, summed by our own script on the levels and velocities of plane-wave PAW DFT in VASP 6.6.1, in r²SCAN, PBEsol and LDA, all on structures that PBEsol relaxed at 400 eV on 2×2×2 k-points. Each method has one self-consistent run on each cell, on 8 other inequivalent k-points, at 400 eV, with a Gaussian smearing of 0.1 eV and the PBE PAW datasets Al and Sb. The runs have no spin, and no moments were tried. A periodic cell conducts perfectly by itself, so each one's conductivity, as a mean over directions, was summed with an added scattering rate η of 0.1 to 0.5 eV (a Lorentzian's half width), and fitted to 1/(ρ + aη) + cη. The result is the cells' mean ρ, and the extrapolation is our own. The atoms are at rest, so it leaves out phonons, as well as grain boundaries, surfaces, spin–orbit coupling and localisation beyond the cell.", "structures found by": "Three supercells of different shapes each had 208 Al sites. In each, 6 random Al atoms were replaced by Sb. Each cell was shaken and relaxed on the learned potential PET-MAD, and PBEsol then relaxed its atoms and its cell. The disorder is frozen in, and wasn't annealed. We didn't calculate whether the crystal would hold so much, or would hold it in this form, so a real film may instead have other defects, clusters or a second phase.", "our tests": "We compared about 680 of our results with about 3 defects for each 100 sites, in PBEsol, with the dilute limit by another method and program, which they needn't match exactly. In hosts with ample carriers, about 530 defects with no spin gave a median of 0.99 times that limit, with four fifths between 0.78 and 1.22 times, and all between 0.3 and 2.5. Another 70 weak scatterers, whose limit is under 5 µΩ·cm, gave 0.8 to 2.3 times, and 34 that were run with spin 0.2 to 1.9. In semimetals and other hosts with few carriers, 46 gave 0.1 to 3.3 times. That leaves out the cases that we call unresolved and ten whose guests lay in another place, and no larger amount was compared. The functionals share these errors, so their spread is no bound on them.", "lab check": "This method narrowly passed its lab check on crystals. r²SCAN (or PBEsol, for three with moments) was off by a factor of 1.32 on average, where our limit for passing is 1.35, against the measured residual resistivities of 21 crystals with 2 to 26% of vacancies or solutes. It gave 0.6 to 1.3 times the measured value, but 3.5 times for one nitride whose perfect crystal is unstable. It put in the right order all ten pairs that differ only in amount, and whose measured values differ by over 20%. None had interstitials or exchanged atoms, and none was of NiAl, TiN, Ru, Mo, Rh or Ir.", "results": {"r²SCAN": {"the residual resistivity, in µΩ·cm": 2.8, "the same from each cell alone, µΩ·cm": [3.2, 2.6, 2.6], "the same from η of 0.2 to 0.6 eV, µΩ·cm": 3.2, "the same for the perfect crystal, which should give zero, µΩ·cm": 0.0, "states at the Fermi level, per eV and atom": 0.39, "the perfect crystal's states there": 0.41}, "PBEsol": {"the residual resistivity, in µΩ·cm": 2.6, "the same from each cell alone, µΩ·cm": [2.9, 2.5, 2.5], "the same from η of 0.2 to 0.6 eV, µΩ·cm": 2.9, "the same for the perfect crystal, which should give zero, µΩ·cm": 0.1, "states at the Fermi level, per eV and atom": 0.41, "the perfect crystal's states there": 0.43}, "LDA": {"the residual resistivity, in µΩ·cm": 2.6, "the same from each cell alone, µΩ·cm": [2.8, 2.4, 2.5], "the same from η of 0.2 to 0.6 eV, µΩ·cm": 2.8, "the same for the perfect crystal, which should give zero, µΩ·cm": 0.1, "states at the Fermi level, per eV and atom": 0.42, "the perfect crystal's states there": 0.42}}, "the methods' range, as % of their mean": 7, "the resistivity over the number of defects for each 100 of all the sites, µΩ·cm": {"r²SCAN": 0.97, "PBEsol": 0.9, "LDA": 0.9}, "each element's rough share of the states at the Fermi level within the atoms' spheres, in r²SCAN, %": {"Al": 94, "Sb": 6}, "the relaxed cells, in PBEsol": {"density, g/cm³": 2.98, "the perfect crystal's density, g/cm³": 2.76, "swelling over the perfect crystal with as many sites, % by volume (unsure by 0.5 points or more)": 2.2, "the largest principal strain of any cell against the perfect crystal, at equal volumes, % (unsure by up to 2 points)": 0.4, "rms move of the atoms from their sites, Å": 0.08, "shortest and typical distance from an atom of the first element to the nearest of the second, Å": {"Sb–Sb": [3.15, 4.47], "Sb–Al": [2.83, 2.89], "Al–Al": [2.73, 2.8]}}, "the first cell": {"vectors, Å": [[4.028, -10.108, 10.089], [4.064, -8.132, -12.168], [14.15, 6.077, -0.01]], "atoms, Å": [["Al", 18.26, -4.01, -10.1], ["Al", 18.27, -6.13, -8.03], ["Al", 18.21, -8.14, -6.09], ["Al", 16.18, -12.17, -4.09], ["Al", 18.2, -10.13, -4.09], ["Al", 20.21, -8.11, -4.08], ["Al", 16.2, -14.06, -2.01], ["Al", 18.22, -12.1, -2.07], ["Al", 20.22, -10.11, -2.06], ["Al", 12.2, -6.07, -10.13], ["Al", 14.13, -3.98, -10.12], ["Al", 16.2, -2.04, -10.13], ["Al", 10.2, -10.16, -8.05], ["Al", 12.17, -8.13, -8.07], ["Al", 14.1, -6.1, -8.04], ["Al", 16.18, -4.03, -8.06], ["Al", 10.12, -12.18, -6.1], ["Al", 12.16, -10.15, -6.08], ["Al", 14.16, -8.14, -6.07], ["Al", 16.18, -6.1, -6.1], ["Al", 18.2, -4.08, -6.07], ["Al", 10.12, -14.17, -4.1], ["Al", 12.12, -12.14, -4.08], ["Al", 14.17, -10.15, -4.07], ["Al", 16.18, -8.11, -4.08], ["Al", 18.19, -6.09, -4.08], ["Al", 9.99, -16.06, -2.06], ["Al", 12.12, -14.16, -2.06], ["Al", 14.14, -12.13, -2.06], ["Al", 16.18, -10.12, -2.07], ["Al", 18.2, -8.1, -2.06], ["Al", 16.17, -12.1, -0.03], ["Al", 18.2, -10.11, -0.05], ["Al", 20.21, -8.08, -0.04], ["Al", 5.99, -8.03, -10.06], ["Al", 8.12, -5.99, -10.04], ["Al", 10.14, -4.01, -10.09], ["Al", 6.02, -10.15, -8.02], ["Al", 8.12, -8.06, -8.07], ["Al", 10.16, -6.06, -8.09], ["Al", 12.14, -4.05, -8.11], ["Al", 14.15, -2.03, -8.12], ["Al", 16.17, -0.01, -8.11], ["Al", 6.09, -12.2, -6.06], ["Al", 8.11, -10.15, -6.12], ["Al", 10.13, -8.11, -6.08], ["Al", 12.13, -6.1, -6.07], ["Al", 14.14, -4.08, -6.09], ["Al", 16.17, -2.09, -6.13], ["Al", 8.11, -12.16, -4.08], ["Al", 10.11, -10.14, -4.09], ["Al", 12.14, -8.12, -4.07], ["Al", 14.16, -6.1, -4.08], ["Al", 16.17, -4.07, -4.08], ["Al", 8.05, -14.12, -2.06], ["Al", 10.11, -12.15, -2.06], ["Al", 12.13, -10.13, -2.06], ["Al", 14.16, -8.11, -2.07], ["Al", 16.18, -6.09, -2.07], ["Al", 18.21, -4.08, -2.05], ["Al", 8.05, -16.16, -0.02], ["Al", 10.1, -14.14, -0.03], ["Al", 12.13, -12.14, -0.04], ["Al", 14.14, -10.11, -0.05], ["Al", 16.17, -8.1, -0.06], ["Al", 18.19, -6.08, -0.05], ["Al", 14.16, -12.12, 1.97], ["Al", 16.16, -10.1, 1.95], ["Al", 18.18, -8.08, 1.94], ["Al", 4.04, -8.11, -8.08], ["Al", 6.09, -6.06, -8.11], ["Al", 8.12, -4.03, -8.1], ["Al", 6.09, -8.12, -6.1], ["Al", 8.11, -6.08, -6.09], ["Al", 10.13, -4.07, -6.09], ["Al", 12.14, -2.05, -6.11], ["Al", 14.09, 0.0, -6.17], ["Al", 6.1, -10.17, -4.08], ["Al", 8.1, -8.13, -4.09], ["Al", 10.11, -6.11, -4.07], ["Al", 12.12, -4.11, -4.08], ["Al", 14.08, -2.12, -4.07], ["Al", 6.06, -12.15, -2.06], ["Al", 8.1, -10.14, -2.06], ["Al", 10.12, -8.13, -2.06], ["Al", 12.13, -6.1, -2.06], ["Al", 14.14, -4.11, -2.05], ["Al", 16.17, -2.13, -1.99], ["Al", 8.09, -12.13, -0.04], ["Al", 10.12, -10.13, -0.04], ["Al", 12.13, -8.11, -0.04], ["Al", 14.15, -6.09, -0.04], ["Al", 16.17, -4.09, -0.02], ["Al", 8.09, -14.14, 1.97], ["Al", 10.11, -12.13, 1.98], ["Al", 12.14, -10.11, 1.98], ["Al", 14.14, -8.09, 1.97], ["Al", 16.15, -6.07, 1.96], ["Al", 18.19, -4.06, 1.97], ["Al", 14.18, -10.12, 3.97], ["Al", 16.17, -8.07, 3.95], ["Al", 18.15, -6.05, 3.95], ["Al", 4.12, -6.1, -6.17], ["Al", 6.12, -4.06, -6.13], ["Al", 8.14, -2.04, -6.13], ["Al", 4.12, -8.19, -4.06], ["Al", 6.09, -6.12, -4.09], ["Al", 8.12, -4.08, -4.09], ["Al", 10.14, -2.06, -4.1], ["Al", 12.16, -0.03, -4.09], ["Al", 14.05, 2.07, -4.08], ["Al", 6.1, -8.15, -2.05], ["Al", 8.13, -6.14, -2.06], ["Al", 10.11, -4.09, -2.06], ["Al", 12.12, -2.1, -2.05], ["Al", 14.05, -0.06, -2.0], ["Al", 6.07, -10.13, -0.04], ["Al", 8.11, -8.13, -0.03], ["Al", 10.13, -6.11, -0.04], ["Al", 12.12, -4.08, -0.03], ["Al", 14.13, -2.09, -0.03], ["Al", 16.15, -0.08, -0.06], ["Al", 6.06, -12.12, 1.96], ["Al", 8.08, -10.12, 1.98], ["Al", 10.12, -8.11, 1.98], ["Al", 12.13, -6.08, 1.99], ["Al", 14.14, -4.05, 1.98], ["Al", 16.18, -2.06, 1.99], ["Al", 8.09, -12.12, 4.0], ["Al", 10.11, -10.11, 3.97], ["Al", 12.14, -8.08, 4.0], ["Al", 14.15, -6.05, 3.99], ["Al", 16.15, -4.04, 3.99], ["Al", 14.23, -8.09, 5.95], ["Al", 16.15, -6.02, 6.01], ["Al", 18.15, -4.02, 5.99], ["Al", 6.04, -14.11, 3.91], ["Al", 4.15, -4.08, -4.19], ["Al", 6.17, -2.05, -4.18], ["Al", 8.15, -0.06, -4.18], ["Al", 4.13, -6.14, -2.01], ["Al", 6.18, -4.17, -2.06], ["Al", 8.12, -2.05, -2.09], ["Al", 10.16, -0.09, -2.07], ["Al", 12.09, 2.03, -2.02], ["Al", 14.11, 4.07, -2.08], ["Al", 4.06, -8.13, -0.02], ["Al", 6.11, -6.14, -0.02], ["Al", 8.13, -4.12, -0.03], ["Al", 10.08, -2.07, -0.02], ["Al", 12.09, -0.11, -0.05], ["Al", 14.13, 1.98, -0.07], ["Al", 6.06, -8.11, 1.99], ["Al", 8.12, -6.11, 1.99], ["Al", 10.11, -4.06, 2.0], ["Al", 12.11, -2.03, 2.0], ["Al", 14.18, -0.13, 2.0], ["Al", 6.04, -10.11, 3.99], ["Al", 8.06, -8.08, 3.98], ["Al", 10.11, -6.05, 3.99], ["Al", 12.12, -4.02, 4.0], ["Al", 14.15, -2.04, 4.03], ["Al", 16.16, -0.03, 4.04], ["Al", 5.96, -12.16, 5.94], ["Al", 8.06, -10.06, 5.96], ["Al", 10.05, -8.06, 5.92], ["Al", 12.12, -5.98, 5.96], ["Al", 14.15, -4.01, 6.03], ["Al", 16.15, -2.01, 6.04], ["Al", 14.2, -5.96, 8.05], ["Al", 16.18, -3.98, 8.05], ["Al", 1.91, -4.1, -1.99], ["Al", 6.12, -0.05, -2.16], ["Al", 4.05, -4.24, -0.01], ["Al", 6.22, -2.11, -0.02], ["Al", 8.08, -0.06, 0.04], ["Al", 10.1, 2.03, 0.0], ["Al", 12.15, 4.14, -0.05], ["Al", 4.03, -6.11, 2.02], ["Al", 6.15, -4.17, 2.01], ["Al", 8.08, -2.07, 2.04], ["Al", 10.03, -0.09, 2.03], ["Al", 4.03, -8.1, 4.02], ["Al", 6.06, -6.09, 4.03], ["Al", 8.09, -4.06, 4.03], ["Al", 10.09, -2.04, 4.05], ["Al", 12.12, -0.08, 4.12], ["Al", 6.04, -8.07, 6.02], ["Al", 8.07, -6.02, 6.0], ["Al", 10.1, -4.02, 6.04], ["Al", 12.12, -2.04, 6.08], ["Al", 5.93, -10.05, 7.98], ["Al", 8.1, -7.99, 7.95], ["Al", 10.03, -5.96, 8.06], ["Al", 1.84, -2.04, 0.0], ["Al", 6.12, 2.19, 0.1], ["Al", 1.9, -4.17, 2.01], ["Al", 6.18, 0.06, 2.1], ["Al", 4.03, -4.14, 4.11], ["Al", 4.03, -6.09, 6.08], ["Al", 4.01, -8.04, 8.07], ["Al", 8.09, -18.18, -2.07], ["Sb", 16.17, -0.02, -4.08], ["Sb", 12.12, -8.05, 8.02], ["Sb", 4.04, -2.15, -2.09], ["Sb", 12.14, 2.01, 2.04], ["Sb", 4.03, 0.25, -0.02], ["Sb", 4.02, -2.14, 2.06]]}, "run_times": ["relaxations with the learned potential PET-MAD, and not DFT, 4 runs (208 atoms): 49 to 93 s each on 4 vCPUs (AMD EPYC).", "PBEsol relaxation, in VASP, 4 runs (208 atoms): 243 to 566 s each on 32 vCPUs (AMD EPYC).", "r²SCAN single point with optical matrix elements, in VASP, 6 runs (208 atoms): 614 to 1,568 s each on 32 vCPUs (AMD EPYC).", "PBEsol single point with optical matrix elements, in VASP, 6 runs (208 atoms): 307 to 1,002 s each on 32 vCPUs (AMD EPYC, Intel Xeon).", "LDA single point with optical matrix elements, in VASP, 6 runs (208 atoms): 200 to 922 s each on 32 vCPUs (AMD EPYC, Intel Xeon)."]}